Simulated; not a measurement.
{"formula": "CaGaGe", "space_group": "Pnma", "property": "orbital make-up of the electronic states", "method": {"name": "r²SCAN, with Löwdin's projections of the states", "program": "our DFT code", "known_error": "In our tests on 61 crystals, our DFT code and VASP agreed within 0.05 eV on a centre and 1 point on a share nine times in ten, but another choice of orbitals often changes a share by 10 to 60% of itself, and typically moves a centre by 0.1 eV, or by 0.3 for an early metal's d and 0.7 for a metal's p."}, "notes": ["Our DFT code projects the states on free atoms' orbitals, made orthogonal by Löwdin's method, and our own script averages over energy, so counts and shares are approximate.", "A shell's centre is the mean energy of the middle 80% of its filled states, over all its element's atoms, and its marks are the means around their 10% and 90% points. Its count includes its share of the bonds, so a formally empty shell has one too.", "Energies are from the Fermi level, and states are counted down to −17 eV. A shell may have gaps between its marks, so its centre is a mean and needn't be a level. Weight in a distant band can pull a mark far out, and the centre too.", "Densities of states are of both spins, and are converged to about 5%, except beside narrow peaks and in dips. Those at the Fermi level are averaged over about 0.1 eV, so beside a steep edge they take in its tail.", "The rest of the states lies in shells that aren't named, such as most elements' outer s, or in no orbital, as between the atoms. Most metals' empty p shells aren't projected on, so their neighbours' counts and shares take in part of that weight.", "The empty d shell of Ca is projected on for the shares, and not for the counts.", "The d shell of Ca is wide enough to take in part of the neighbours' states, so its weight at the Fermi level can be too high."], "values": {"filled_shells": {"Ga 4s": {"electrons_per_atom": 1.3, "centre_eV": -6.32, "lower_mark_eV": -10.6, "upper_mark_eV": -1.4}, "Ga 4p": {"electrons_per_atom": 2.2, "centre_eV": -3.85, "lower_mark_eV": -9.5, "upper_mark_eV": -1.0}, "Ge 4s": {"electrons_per_atom": 1.5, "centre_eV": -8.63, "lower_mark_eV": -10.9, "upper_mark_eV": -3.7}, "Ge 4p": {"electrons_per_atom": 3.3, "centre_eV": -3.05, "lower_mark_eV": -6.5, "upper_mark_eV": -1.0}}, "states_at_the_fermi_level_per_eV_per_atom": 0.27, "mean_states_per_eV_per_atom_in_ranges_from_the_fermi_level": {"−1.5 to 0 eV": 0.33, "−0.3 to 0 eV": 0.24, "0 to 0.3 eV": 0.3, "0 to 1.5 eV": 0.44}, "shares_at_the_fermi_level_percent": {"Ca 3d": 26, "Ge 4p": 24, "Ga 4p": 23, "Ga 4s": 14, "Ge 4s": 6, "the rest": 7}, "states_at_the_fermi_level_per_eV_per_atom_of_its_element": {"Ca 3d": 0.21, "Ga 4s": 0.12, "Ga 4p": 0.19, "Ge 4s": 0.048, "Ge 4p": 0.2}}, "structure": {"cell": {"a": 7.079, "b": 4.15, "c": 8.838}, "sites": [["Ca", "4c", 0.0154, 0.25, 0.1873], ["Ga", "4c", 0.1536, 0.25, 0.5763], ["Ge", "4c", 0.2778, 0.25, 0.9093]], "relaxed_in": "r²SCAN", "starting_structure": "a calculated one from the Open Quantum Materials Database"}, "ground_state": {"method": "r²SCAN", "program": "our DFT code", "energy_above_hull_meV_per_atom": 81, "magnetic_order": "none"}, "notes_on_the_results": {"notes": ["Within 1.5 eV of the Fermi level the density of states, per eV and atom and averaged over about 0.1 eV, is highest (0.61) at +1.20 eV. Within 1.5 eV of the Fermi level it is lowest (0.22) at −0.15 eV.", "The remaining notes are on the crystal's structure and ground state.", "The crystal lies 81 meV per atom above another structure of this formula, a measured one (COD 1539877) in space group P6_3/mmc."]}, "run_times": {"this_property": ["Our DFT code, r²SCAN single point with density of states, 2 runs (12 atoms, 180 k-points, 1,280-point k-mesh for the density of states): 60 to 67 s each on 16 vCPUs (Intel Xeon).", "Of these, the runs added for the analysis of the shells (methods run: r²SCAN) used 16 vCPU-minutes.", "Of these, the runs added for the analysis of the Fermi level (methods run: r²SCAN) used 18 vCPU-minutes.", "A calculation may also rest on runs that weren't added for it."]}}